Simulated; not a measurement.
{"property": "hyperfine couplings of a paramagnetic defect, as ESR and ENDOR would see them", "host": "rock-salt MgO", "formula": "MgO", "defect": "N on a site of O next to a vacancy of O", "symbol": "N_O–v_O", "charge": 2, "spin_S": "1/2", "method": "Every coupling is calculated by DFT, and not measured, in the plane-wave PAW program VASP 6.6.1 (a patched build), with the tensors as in Szász, Hornos, Marsman and Gali (Phys. Rev. B 88, 075202). Each is under its method's name: the screened hybrid HSE06; DD-PBE0, an unscreened hybrid with a share of 1/ε∞ = 0.333 of exact exchange (with ε∞ from r²SCAN in our DFT code); the meta-GGA r²SCAN; or the GGA PBEsol. With less exact exchange a trapped carrier tends to spread further. The cell has 160 sites, on r²SCAN's lattice from our DFT code, with the Γ point alone, a cutoff of 405 eV and the PAW files Mg_pv, N and O. The starting structure and the spin came from an earlier search over sites, shapes and spins, in r²SCAN and HSE06 in our DFT code. HSE06 relaxed it at that spin, aiming at forces under 0.05 eV/Å. Each method was then made self-consistent at that one structure and spin, from HSE06's orbitals. The contact term includes VASP's perturbative term for the core's polarisation at N and O, which VASP finds with a GGA's potential in every method. It leaves out the frozen core's polarisation at Mg. The calculation is scalar-relativistic, with no spin–orbit coupling, and so has no g shift and no orbital term. It has no vibrations either. Nuclear spins, moments and abundances are from EasySpin's table, after Stone (IAEA INDC(NDS)-0658 and 0650).", "lab_check": "For nuclei other than transition-metal guests' own, the method passed its check against 73 measured couplings of 45 centres: HSE06's median error in a coupling's size was 7%, with 65 within 30%. DD-PBE0's was 7%, r²SCAN's 10% and PBEsol's 19%. HSE06's median error in 16 measured quadrupole couplings' sizes was 8%, and 58 of 71 centres had the point group of their source's model. Signs weren't checked, and many of the measured values were read from abstracts or from others' tables. Another 8 measured centres have no finished calculation.", "known_error": "In tests in HSE06 on a few centres, the largest coupling of the atom with the most spin changed by up to 7% in a cell twice as large (5 centres, in SiC, AlN, Si₃N₄ and HfO₂), by up to 3% with a higher cutoff and finer grids (9 centres), and by under 1% when relaxed further (10). In the first two of those tests, weaker couplings changed by up to 11% and 6%. All of those were at the Γ point. For five more centres in smaller cells of InGaZnO₄, In₂O₃ and ZnO, three of them at a mean-value point, the higher cutoff and finer grids changed none by over 4%. In narrower gaps the spin reaches further, and the errors are larger: for Se⁺ in Si, in PBEsol, 512 sites on a mesh changed the nearest Si's coupling by about 20%, and a weaker one by over a factor of two. Each PAW file was tested on a few small radicals or free ions, against all-electron X2C in PySCF in the same functional, with the coupling's operator by our own code. Each isotope below has VASP's error in a for the worst test with s-like spin, and for the worst with pure p or d spin, whose a comes from polarisation alone, where there was such a test. Those errors are percentages of the all-electron HSE06 value, and a positive one lies on the side away from zero. With p or d spin, much of r²SCAN's and PBEsol's difference from HSE06 in a is this error in the core's treatment, so b and the atoms' spins compare the functionals more fairly. The field gradients weren't tested in that way. Quadrupole couplings of B, Zn, Ga, Ge and In may be somewhat off. Searching 61 defects again, with three times the random moves, found a lower state at 7 of their 183 stable charges (4%).", "definitions": "Couplings are for H = S·A·I, with the state's whole spin S, and include the sign of the isotope's magnetic moment. The isotropic part a is the contact term. The axial part b is half of the dipolar principal value of largest size, so an axial tensor has a + 2b along its axis and a − b across it. At g = 2, 28.0 MHz splits a line by 1 mT. Vzz is the electric field gradient's principal value of largest size, and η is |Vxx − Vyy|/|Vzz|. In the methods other than HSE06, b and Vzz are from the principal values whose axes lie nearest to HSE06's. An atom's spin is the net spin, in electrons, of all the space that is nearer to it than to any other atom, so a vacancy's is shared among its neighbours. The parts by angular momentum are those within its PAW sphere, which misses much of a diffuse orbital and can take in some of a neighbour's. Places are in Å from the defect's middle. They and the axes are in the Cartesian frame of the primitive cell below. A small v is a vacancy.", "structure_in_HSE06": {"in_words": "One N lies on a 6-fold site of O, with 6 Mg at 2.07 to 2.22 Å. A 6-fold site of O is empty, 2.85 Å from the N.", "atoms_as_element_x_y_z_spin": ["N 1.01 -1.01 0.00 0.80", "Mg -1.05 -1.30 -0.01 -0.01", "Mg 1.30 1.05 0.01 -0.01", "Mg 1.10 -1.09 2.18 0.04", "Mg 1.09 -1.10 -2.18 0.04", "Mg 1.10 -3.23 0.00 0.00", "Mg 3.22 -1.10 0.00 0.00", "Mg -1.00 1.00 -2.30 0.00", "Mg -1.00 1.00 2.30 0.00", "Mg -3.31 1.01 0.00 0.00", "Mg -1.01 3.31 0.00 0.00", "O 1.05 1.00 -2.07 0.02", "O -1.00 -1.06 2.07 0.02", "O -3.05 1.00 2.04 0.00", "O -3.05 1.00 -2.05 0.00", "O -1.00 3.05 -2.05 0.00", "O -1.00 3.05 2.05 0.00", "O -3.06 3.06 0.00 0.00", "O -1.01 -1.06 -2.08 0.02", "O 1.05 1.01 2.08 0.02", "O 1.04 3.07 0.00 0.00", "O -3.07 -1.04 0.00 0.00"]}, "spin_on_all_atoms_by_element": {"HSE06": {"Mg": 0.05, "N": 0.8, "O": 0.15}, "DD-PBE0": {"Mg": 0.05, "N": 0.81, "O": 0.13}, "r²SCAN": {"Mg": 0.04, "N": 0.78, "O": 0.18}, "PBEsol": {"Mg": 0.04, "N": 0.7, "O": 0.26}}, "isotopes": {"¹⁴N": {"I": "1", "γ/2π_MHz/T": 3.078, "Q_barn": 0.02044, "natural_abundance_percent": 99.632, "tests_on_radicals": {"with s-like spin": {"all_electron_a_in_HSE06_MHz": 127, "VASP's_error_percent": {"HSE06": 2, "r²SCAN": 13, "PBEsol": 5}}, "with pure p spin": {"all_electron_a_in_HSE06_MHz": 26.2, "VASP's_error_percent": {"HSE06": 6, "r²SCAN": 67, "PBEsol": 22}}, "VASP's_error_in_b_in_HSE06_percent": 3}}, "¹⁷O": {"I": "5/2", "γ/2π_MHz/T": -5.774, "Q_barn": -0.0256, "natural_abundance_percent": 0.038, "tests_on_radicals": {"with s-like spin": {"all_electron_a_in_HSE06_MHz": -275, "VASP's_error_percent": {"HSE06": 3, "r²SCAN": 15, "PBEsol": 6}}, "with pure p spin": {"all_electron_a_in_HSE06_MHz": -58.8, "VASP's_error_percent": {"HSE06": 5, "r²SCAN": 69, "PBEsol": 19}}, "VASP's_error_in_b_in_HSE06_percent": 2}}, "²⁵Mg": {"I": "5/2", "γ/2π_MHz/T": -2.608, "Q_barn": 0.199, "natural_abundance_percent": 10.0, "tests_on_radicals": {"with s-like spin": {"all_electron_a_in_HSE06_MHz": -177, "VASP's_error_percent": {"HSE06": 0, "r²SCAN": -6, "PBEsol": 0}}, "VASP's_error_in_b_in_HSE06_percent": 1}}}, "about_the_shells": "No symmetry was imposed on the runs. The approximate point group has those of the crystal's operations that keep the nearby atoms within 0.07 Å (0.2 Å in a flexible network, if its bonds match), and the main spins and their couplings within 15%, in HSE06 or on a mesh if one was run. Spins and tensors are averaged over it, since the supercell and its k-point often have less symmetry than the defect. Where they split like nuclei by more than that, the group found is too low. A shell is the nuclei of one element that lie about as far from the defect's middle and whose principal values match within about 5% of the largest, by symmetry or by chance. Its values are their mean, and its place, neighbours and axis are those of one of them. Only the defect's own atoms, those with the most spin and the most strongly coupled are given, and none that lies nearly as close to the defect's image in the next cell. The values are for one frozen structure, whose spin can be gathered on fewer atoms than ESR finds. A real centre that hops or tunnels between like distortions shows their average, and one on another of the host's sites may differ.", "approximate_point_group": "C2", "shells": [{"nucleus": "¹⁴N", "count": 1, "role": "the defect's own and the one with the most spin in HSE06", "place_Å": "1.01 -1.01 0.00", "neighbours": "6 Mg at 2.07 to 2.22 Å", "spin_on_each_atom": {"HSE06": 0.798, "DD-PBE0": 0.815, "r²SCAN": 0.775, "PBEsol": 0.7}, "spin_in_its_sphere_in_HSE06": {"s": 0.015, "p": 0.513}, "isotropic_a_MHz": {"HSE06": 12.4, "DD-PBE0": 13.1, "r²SCAN": 35.2, "PBEsol": 12.1}, "core's_part_of_a_in_HSE06_MHz": -36.0, "axial_b_MHz": {"HSE06": 35.8, "DD-PBE0": 36.4, "r²SCAN": 35.4, "PBEsol": 31.0}, "principal_values_in_HSE06_MHz": [84.0, -24.4, -22.5], "axis_of_b_in_HSE06": "-0.04 -0.04 1.00", "quadrupole_coupling_eQVzz/h_MHz": {"HSE06": 6.45, "DD-PBE0": 6.58, "r²SCAN": 6.25, "PBEsol": 5.5}, "η_in_HSE06": 0.23}, {"nucleus": "¹⁷O", "count": 2, "place_Å": "1.05 1.00 -2.07", "from_the_nearest_atom_with_the_most_spin_Å": 2.89, "neighbours": "6 Mg at 2.06 to 2.18 Å", "spin_on_each_atom": {"HSE06": 0.024, "DD-PBE0": 0.021, "r²SCAN": 0.028, "PBEsol": 0.036}, "spin_in_its_sphere_in_HSE06": {"s": 0.001, "p": 0.021}, "isotropic_a_MHz": {"HSE06": -5.34, "DD-PBE0": -5.9, "r²SCAN": -6.29, "PBEsol": -2.69}, "core's_part_of_a_in_HSE06_MHz": 3.49, "axial_b_MHz": {"HSE06": -4.54, "DD-PBE0": -4.16, "r²SCAN": -5.19, "PBEsol": -6.13}, "principal_values_in_HSE06_MHz": [-14.4, -0.87, -0.74], "axis_of_b_in_HSE06": "-0.01 0.76 -0.65", "quadrupole_coupling_eQVzz/h_MHz": {"HSE06": -0.69, "DD-PBE0": -0.71, "r²SCAN": -0.71, "PBEsol": -0.64}, "η_in_HSE06": 0.83}, {"nucleus": "¹⁷O", "count": 2, "place_Å": "1.05 1.01 2.08", "from_the_nearest_atom_with_the_most_spin_Å": 2.9, "neighbours": "6 Mg at 2.07 to 2.17 Å", "spin_on_each_atom": {"HSE06": 0.019, "DD-PBE0": 0.017, "r²SCAN": 0.022, "PBEsol": 0.029}, "spin_in_its_sphere_in_HSE06": {"s": 0.001, "p": 0.017}, "isotropic_a_MHz": {"HSE06": -3.74, "DD-PBE0": -4.18, "r²SCAN": -4.35, "PBEsol": -1.62}, "core's_part_of_a_in_HSE06_MHz": 2.76, "axial_b_MHz": {"HSE06": -3.68, "DD-PBE0": -3.38, "r²SCAN": -4.2, "PBEsol": -5.01}, "principal_values_in_HSE06_MHz": [-11.1, -0.13, 0.01], "axis_of_b_in_HSE06": "-0.01 0.77 0.64", "quadrupole_coupling_eQVzz/h_MHz": {"HSE06": -0.7, "DD-PBE0": -0.71, "r²SCAN": -0.72, "PBEsol": -0.62}, "η_in_HSE06": 0.89}, {"nucleus": "¹⁷O", "count": 2, "place_Å": "1.09 -3.18 2.10", "from_the_nearest_atom_with_the_most_spin_Å": 3.02, "neighbours": "6 Mg at 2.09 to 2.12 Å", "spin_on_each_atom": {"HSE06": 0.017, "DD-PBE0": 0.015, "r²SCAN": 0.021, "PBEsol": 0.027}, "spin_in_its_sphere_in_HSE06": {"s": 0.001, "p": 0.015}, "isotropic_a_MHz": {"HSE06": -3.64, "DD-PBE0": -3.98, "r²SCAN": -4.42, "PBEsol": -2.09}, "core's_part_of_a_in_HSE06_MHz": 2.53, "axial_b_MHz": {"HSE06": -3.31, "DD-PBE0": -3.03, "r²SCAN": -3.83, "PBEsol": -4.59}, "principal_values_in_HSE06_MHz": [-10.3, -0.33, -0.32], "axis_of_b_in_HSE06": "-0.02 0.75 -0.66", "quadrupole_coupling_eQVzz/h_MHz": {"HSE06": -0.27, "DD-PBE0": -0.24, "r²SCAN": -0.3, "PBEsol": -0.38}, "η_in_HSE06": 0.35}, {"nucleus": "¹⁷O", "count": 2, "place_Å": "1.09 -3.19 -2.11", "from_the_nearest_atom_with_the_most_spin_Å": 3.03, "neighbours": "6 Mg at 2.09 to 2.12 Å", "spin_on_each_atom": {"HSE06": 0.014, "DD-PBE0": 0.012, "r²SCAN": 0.016, "PBEsol": 0.022}, "spin_in_its_sphere_in_HSE06": {"p": 0.013}, "isotropic_a_MHz": {"HSE06": -2.71, "DD-PBE0": -2.98, "r²SCAN": -3.26, "PBEsol": -1.49}, "core's_part_of_a_in_HSE06_MHz": 2.04, "axial_b_MHz": {"HSE06": -2.74, "DD-PBE0": -2.5, "r²SCAN": -3.15, "PBEsol": -3.82}, "principal_values_in_HSE06_MHz": [-8.18, 0.04, 0.03], "axis_of_b_in_HSE06": "-0.02 0.76 0.65", "quadrupole_coupling_eQVzz/h_MHz": {"HSE06": -0.2, "DD-PBE0": -0.18, "r²SCAN": -0.23, "PBEsol": -0.29}, "η_in_HSE06": 0.49}, {"nucleus": "²⁵Mg", "count": 2, "place_Å": "1.09 -1.10 -2.18", "from_the_nearest_atom_with_the_most_spin_Å": 2.19, "neighbours": "5 O at 2.03 to 2.11 Å and 1 N at 2.19 Å", "spin_on_each_atom": {"HSE06": 0.037, "DD-PBE0": 0.038, "r²SCAN": 0.035, "PBEsol": 0.031}, "spin_in_its_sphere_in_HSE06": {"s": 0.002, "p": 0.007, "d": 0.005}, "isotropic_a_MHz": {"HSE06": -4.26, "DD-PBE0": -4.96, "r²SCAN": -3.18, "PBEsol": -2.49}, "axial_b_MHz": {"HSE06": -1.89, "DD-PBE0": -1.94, "r²SCAN": -1.88, "PBEsol": -1.55}, "principal_values_in_HSE06_MHz": [-8.04, -2.38, -2.37], "axis_of_b_in_HSE06": "-0.02 0.03 1.00", "quadrupole_coupling_eQVzz/h_MHz": {"HSE06": 2.95, "DD-PBE0": 3.21, "r²SCAN": 2.48, "PBEsol": 1.5}, "η_in_HSE06": 0.21}, {"nucleus": "²⁵Mg", "count": 2, "place_Å": "-1.05 -1.30 -0.01", "from_the_nearest_atom_with_the_most_spin_Å": 2.07, "neighbours": "4 O at 1.96 to 2.09 Å and 1 N at 2.07 Å", "spin_on_each_atom": {"HSE06": -0.008, "DD-PBE0": -0.008, "r²SCAN": -0.009, "PBEsol": -0.008}, "spin_in_its_sphere_in_HSE06": {"s": -0.002, "p": -0.002}, "isotropic_a_MHz": {"HSE06": 4.47, "DD-PBE0": 4.57, "r²SCAN": 4.37, "PBEsol": 4.27}, "axial_b_MHz": {"HSE06": -0.24, "DD-PBE0": -0.23, "r²SCAN": -0.2, "PBEsol": -0.23}, "principal_values_in_HSE06_MHz": [4.81, 4.61, 3.99], "axis_of_b_in_HSE06": "1.00 -0.07 0.07", "quadrupole_coupling_eQVzz/h_MHz": {"HSE06": -9.45, "DD-PBE0": -9.45, "r²SCAN": -9.49, "PBEsol": -9.08}, "η_in_HSE06": 0.82}, {"nucleus": "²⁵Mg", "count": 2, "place_Å": "1.10 -3.23 0.00", "from_the_nearest_atom_with_the_most_spin_Å": 2.22, "neighbours": "5 O at 2.08 to 2.13 Å and 1 N at 2.22 Å", "spin_on_each_atom": {"HSE06": -0.003, "DD-PBE0": -0.003, "r²SCAN": -0.004, "PBEsol": -0.003}, "spin_in_its_sphere_in_HSE06": {"s": -0.001, "p": -0.001}, "isotropic_a_MHz": {"HSE06": 2.55, "DD-PBE0": 2.61, "r²SCAN": 2.51, "PBEsol": 2.38}, "axial_b_MHz": {"HSE06": -0.18, "DD-PBE0": -0.18, "r²SCAN": -0.14, "PBEsol": -0.17}, "principal_values_in_HSE06_MHz": [2.75, 2.73, 2.18], "axis_of_b_in_HSE06": "-0.02 1.00 0.04", "quadrupole_coupling_eQVzz/h_MHz": {"HSE06": 1.35, "DD-PBE0": 1.35, "r²SCAN": 1.46, "PBEsol": 1.38}, "η_in_HSE06": 0.94}], "agreement_between_methods": {"about": "Each is against HSE06. The overlap is 1 − Σ|s − s′|/Σ(|s| + |s′|) over all atoms, and is 1 where their spins are the same. The counts and the mean are over the shells above that have a principal value of 5 MHz or more in HSE06, and the mean is of the changes' sizes, in the principal value whose axis lies nearest to that of HSE06's largest.", "DD-PBE0": {"overlap_of_the_atoms'_spins": 0.98, "shells_with_the_same_sign_of_a": "6 of 6", "same_strongest_shell": true, "mean_change_in_the_largest_principal_value_percent": 3}, "r²SCAN": {"overlap_of_the_atoms'_spins": 0.97, "shells_with_the_same_sign_of_a": "6 of 6", "same_strongest_shell": true, "mean_change_in_the_largest_principal_value_percent": 18}, "PBEsol": {"overlap_of_the_atoms'_spins": 0.89, "shells_with_the_same_sign_of_a": "6 of 6", "same_strongest_shell": true, "mean_change_in_the_largest_principal_value_percent": 12}}, "host_crystal": {"space_group": "Fm-3m", "primitive_cell_Å": ["2.1019 -2.1019 0.0000", "-2.1019 0.0000 -2.1019", "2.1019 2.1019 0.0000"], "supercell_matrix": [[1, 4, 5], [-1, -2, 3], [3, -2, -1]], "nearest_image_Å": 12.6}, "run_times": ["a rough start in PBEsol or PBEsol+U, an HSE06 relaxation, and the couplings in HSE06 and then in the three other methods, in VASP (159 atoms): 3,196 s on 16 vCPUs (AMD EPYC)."]}